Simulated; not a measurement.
{"formula": "VNiGa2", "space_group": "P4/mmm", "property": "optical response and colour of a metal", "method": {"name": "r²SCAN", "program": "dft", "known_error": "In our tests on 21 metals, its reflectance near 633 nm missed the measured one by 4 percentage points in the median, but by 19 to 28 in copper, TiN and AuAl₂, and in an earlier test by 38 in VN."}, "notes": ["The spectrum is that of independent particles, without local fields or spin–orbit coupling. The free electrons' damping isn't calculated, but taken as 0.1 eV. The transitions between bands are smeared by 0.1 eV, and their lifetimes, which would smooth peaks and dips, are left out.", "A reflectance is a flat surface's at normal incidence, and the colour is that of its mirror reflection in daylight. They and ε are means over polarisations. The film is free-standing and has that mean ε, and the sunlight is AM1.5G. The sphere is far smaller than the wavelength, and a value for a range is a mean over photon energy. The dip is the lowest clear local minimum from 390 to 750 nm, and its place is only rough.", "These are the figures of the magnetic order that is given, and can change much with that order. The plasma energy and colour can be far off if the moments are false.", "The lowest plasmon is taken as the first energy at which ε₁ rises through zero with an ε₂ under 2, or under 5 if that zero is sharp. The strongest peak of energy loss can lie far higher. Over 8 eV ε₁ often grazes zero, so the plasmon can be many eV wide, and another zero could have counted. Its energy hasn't been tested against measurement."], "caution": "The crystal's structure or ground state is in some doubt; see the notes after the results.", "values": {"unscreened_plasma_energy_of_free_electrons_eV": 3.26, "least_unscreened_plasma_energy_over_polarisations_eV": 3.19, "polarisation_of_plasmon_and_onset": "none, as they are those of the mean ε", "lowest_plasmon_eV": 16.55, "interband_onset_eV": null, "reflectance_percent": {"450 nm": 49, "550 nm": 60, "633 nm": 59, "650 nm": 59}, "permittivity_at_633_nm": {"ε1": 2.9, "ε2": 31}, "dip_in_reflectance": {"wavelength_nm": 420, "reflectance_percent": 46}, "interband_ε2": {"0.5 eV": 21, "0.75 eV": 30, "1 eV": 39, "1.25 eV": 34, "1.5 eV": 31, "2 eV": 31, "3 eV": 14, "5 eV": 13}, "colour_CIELAB": {"L*": 81, "a*": -2, "b*": 8, "C*": 9}, "sunlight_absorbed_by_an_opaque_piece_percent": 43, "daylight_through_a_10_nm_film_percent": 17, "width_of_hyperbolic_range_eV": 0.0, "absorption_of_a_small_sphere_in_water_um2_per_um3": {"400 to 700 nm": 13, "700 to 1350 nm": 3.5}, "mean_interband_ε2_from_800_to_2500_nm": 32}, "structure": {"cell": {"a": 2.689, "c": 7.216}, "sites": [["V", "1a", 0, 0, 0], ["Ni", "1b", 0, 0, 0.5], ["Ga", "2h", 0.5, 0.5, 0.2737]], "relaxed_in": "r²SCAN", "starting_structure": "a calculated one from the Alexandria database"}, "ground_state": {"method": "r²SCAN", "program": "dft", "energy_above_hull_meV_per_atom": 40, "magnetic_order": "antiferromagnetic"}, "notes_on_the_results": {"notes": ["The free electrons' plasma energy is 3.26 eV (3.2 across c and 3.4 along c). The mean ε₁ first rises through zero at 0.45 eV, but with an ε₂ of 30 that is too damped to count as a plasmon. The lowest zero that is sharp, or has little loss, is the plasmon at 16.55 eV.", "Up to 8 eV, the mean ε₂ of the transitions between bands has local peaks of 39 at 1.0 eV and 15 at 5.4 eV. It is already over 1 at 0.3 eV, the lowest energy that is looked at, so no onset is given. A clear window, in which it stays under 1 just above the plasmon, is looked for only where the plasmon lies under 5 eV.", "The absorption of a small sphere of it in water has no strong, clear peak between 0.5 and 5 eV, but rises to 34 μm² per μm³ by 5 eV. The sphere's plasmon needs ε₁ near −3.5 and a small ε₂.", "From 2.68 eV to 3.33 eV, ε₁ is negative for one polarisation and positive for another, and that is the widest of several such stretches. But to count as hyperbolic it has to be larger in size than ε₂ in both, and no such range is 0.05 eV wide. Within that stretch it comes nearest at 3.16 eV, where ε is 5.1 + 16i across c and −4.9 + 15i along c.", "The remaining notes are on the crystal's structure and ground state.", "Only some starts reach its moments, and DFT often gives such a metal moments that the real one lacks, so this one's may not be real."]}, "run_times": {"this_property": ["r²SCAN single point with independent-particle optics (8 atoms, 810 k-points, 405-point k-mesh for the optics, 112 bands, k·p interpolation between the k-points, spin-polarised): 1.9 min on 4 vCPUs (AMD EPYC)."]}}